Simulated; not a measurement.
{"fragment": "MoF6", "formula": "MoF6", "covered_by": "H*, 12 in the cell, or 10.7 a nm²", "face": "Mo(110)", "about": "Part of a network of reactions for the thermal atomic layer deposition of Mo on itself. The slab was cut from the crystal at rev-vdW-DF2's lattice (a = 3.149 Å), and is 6.7 Å thick, with its lowest 50% of atoms held. In rev-vdW-DF2's tests of this slab with Cl, CO and an adatom, a finer k-mesh than the energies' moved an energy of adsorption by up to 0.03 eV (1.5%), a wider cell (where the site was the same) by 0.02 eV (0.8%), and more held layers by 0.02 eV (0.9%), where the percentages are of those energies' mean size. ", "method": "Plane-wave PAW DFT in our DFT code. rev-vdW-DF2 made the structures and vibrations, from starts that learned potentials proposed, and r²SCAN+rVV10, optB88-vdW and RPBE are single points on those structures. optB88-vdW is close kin to rev-vdW-DF2, so their agreement shows little. RPBE has no dispersion, so it binds large fragments too weakly, to the slab and to each other. A star marks what is adsorbed. Energies are electronic, with no zero-point energy unless they say so. PET-MAD ran with D3 dispersion. The slab is Mo64, with its lowest 32 atoms held, in a cell of 1.12 nm² by 25 Å, with a dipole correction. Its k-mesh is 2×2 shifted for structures and 3×3 for energies, which are extrapolated from a Gaussian smearing of 0.2 eV. Each energy had a search for lower electronic states. rev-vdW-DF2's also tested for a magnet, and the other methods have spin only where it found one. In a bond or a structure the slab's atoms are marked (s) and the layer's (l), and z is from the slab's highest atom under the layer alone. Atoms count as bonded within 1.22 times the sum of their covalent radii plus 0.1 Å, and hollows of different stacking aren't told apart. Wavenumbers are with the slab held still, so by the reduced mass the stretch of a bond to one of its atoms is too low, by up to about half where that atom is much the lighter. The layer is held still too, so the stretch of a heavy atom's bond to one of its light atoms can be several times too low. The layer's copies are spectators, and whatever the equation names is added to them. Every structure has that same count, which stay whole on the slab but are arranged anew, and its energy is taken against the layer alone, as its own search arranged it, which needn't be the lowest way. What is added can squeeze the spectators into the rest of a small cell, which can cost more than on a wide face at this coverage. Only a metal atom that is added, bare or in a complex, may bond to spectators, and not if one of its ligands is their like. Any other bond to one counts as another species, and so as another step. Whether such a layer would form, or last at a process's temperature, isn't tested here.", "the_layer_alone_in_rev-vdW-DF2": {"copies_by_their_bonds": {"H to 3 Mo": 12}}, "known_errors": ["Against 9 binding energies of H, O and small molecules on Ru, Rh and Ir, derived from measurements, the mean absolute error was 0.33 eV (29% of the mean size) in rev-vdW-DF2, 0.49 (43%) in r²SCAN+rVV10, 0.33 (29%) in optB88-vdW and 0.29 (25%) in RPBE. In rev-vdW-DF2, all of them were too strong. RPBE's error is mostly that of NH₃ and two alkanes, which it binds too weakly or not at all. In rev-vdW-DF2, 7 differences between them of over 0.2 eV (0.61 on average) were 25% off, and 100% had the right sign. So rev-vdW-DF2 missed our pass mark (0.2 eV and 25%, with differences under 50% off and 85% right in sign). Trends between faces are barely tested. No measured case had a halogen, a precursor or a large ligand, or was on Mo or a compound.", "In all 26 whole reactions that were checked against tabulated enthalpies (of metal halides, carbonyls and RuO₄), all four methods put the way from the gaseous precursor to the film too far uphill, by a mean 1.6 to 1.9 eV a molecule (47% to 57% of the mean size). Their spread doesn't show this error, and how it's shared among the steps is unknown.", "That check is of clean faces. Among spectators only two values were checked, water's binding among O on Ru and CO's barrier to burning among O on Rh (with 0.44 of a layer, against the measured 0.5), and the mean absolute error was 0.18 eV (20% of the mean size) in rev-vdW-DF2, 0.33 (37%) in r²SCAN+rVV10, 0.18 (21%) in optB88-vdW and 0.27 (30%) in RPBE. These are too few for a pass.", "A lower arrangement may exist. A fragment that is no step's reactant has seldom had such a start.", "Of 161 random states and tops on covered faces, a search twice as long from another seed found one lower by over 0.1 eV for 29 (18%), by 1.12 eV at most, and only a higher one for 25. It found one for 1 of the 2 that had none.", "In 14 random cases with no spin in the narrower cells, VASP's r²SCAN+rVV10 gave the saddles' heights over their two ends within 0.008 eV of this program's on average (1.0% of their mean size), and 0.04 eV at worst."], "search": "The learned potential PET-MAD relaxed 56 starts, and then 32 changes to the lowest. The starts brought the free molecule down onto the layer or into a hole in it, or took its poses from the clean face, so a lower form may lie behind a barrier. Some were set aside, as it broke up (2 starts). Another learned potential relaxed the lowest again. DFT relaxed 5 of the proposed structures.", "reaction": "MoF6(g) → MoF6*", "its_energy_eV": {"covered": {"rev-vdW-DF2": -2.17, "r²SCAN+rVV10": -2.74, "optB88-vdW": -2.34, "RPBE": -0.66, "range": "2.08 eV, 105% of their mean size (0.57 eV without RPBE)", "signs": "agree"}, "clean": {"rev-vdW-DF2": -2.59, "r²SCAN+rVV10": -3.37, "optB88-vdW": -2.81, "RPBE": -1.46}}, "rise_from_the_clean_face_eV": {"rev-vdW-DF2": 0.43, "r²SCAN+rVV10": 0.63, "optB88-vdW": 0.47, "RPBE": 0.8, "range": "0.37 eV, 64% of their mean size (0.20 eV without RPBE)", "signs": "agree"}, "entrance": "PET-MAD pressed the molecule through the layer onto the slab and lifted it off in several ways, and DFT relaxed only the highest point of the lowest one or two, with the height of its centre held and springs that keep its bonds from stretching far, which can raise it. A point whose layer then moved by over 0.8 Å is passed over, so the easiest way in may be lower. It lay 2.5 Å from the slab, and at -0.69 eV against the free molecule in rev-vdW-DF2. So no clear barrier over the gas was seen, but the potential may hide one further in. In rev-vdW-DF2 it takes 0.8 eV/Å to hold it there, so it's on a steep slope, and the top lies elsewhere.", "in_rev-vdW-DF2": {"bonded": "Mo to 3 Mo; F to 2 Mo (×3)", "bonded_on_the_clean_face": "Mo to 2 Mo; F to 1 Mo (×4)", "bonds_to_the_slab_Å": {"Mo1–Mo(s)": [2.65, 2.91, 3.15], "F2–Mo(s)": [2.13, 2.19], "F5–Mo(s)": [2.15, 2.18], "F6–Mo(s)": [2.12, 2.26]}, "own_bonds_Å": {"Mo1–F3": 1.87, "Mo1–F4": 1.86, "Mo1–F5": 2.35, "Mo1–F6": 2.39, "Mo1–F7": 1.85}, "bader_charge_e": -1.9, "bader_charges_e": {"Mo1": 1.9, "F2": -0.69, "F3": -0.57, "F4": -0.57, "F5": -0.7, "F6": -0.7, "F7": -0.56}, "work_function_eV": {"the_layer_alone": 4.84, "with_it": 5.75}, "wavenumbers_cm-1": "37 62 119 125 136 143 156 161 198 202 235 253 262 276 288 390 400 405 620 645 649", "to_the_nearest_spectators_Å": ["F2–H(l) 2.32", "F2–H(l) 2.56", "F5–H(l) 2.61"], "structure_Å": "Mo1 0.00 0.00 2.40; F2 -1.17 2.21 1.74; F3 0.68 -1.58 3.15; F4 0.96 1.34 3.26; F5 -1.35 -1.79 1.70; F6 2.29 -0.17 1.73; F7 -1.59 0.18 3.34; Mo(s) 0.01 -1.63 -0.01; Mo(s) -0.79 0.96 0.06; Mo(s) 1.81 0.97 0.01; Mo(s) -1.80 3.52 0.11; Mo(s) -2.68 -1.55 0.02; Mo(s) 2.77 -1.58 0.03; H(l) -3.36 2.48 1.02; H(l) -0.36 4.49 0.92; H(l) -0.49 -4.22 1.32"}, "notes": ["MoF6* is bound differently on the clean face (Mo to 2 Mo; F to 1 Mo (×4)), so the two faces' values are of unlike states."], "doubts": ["Some of these results are doubtful; see the notes after them."], "notes_on_the_results": {"doubts": ["In rev-vdW-DF2 1 of 5 starts of MoF6* didn't stay as they were. The lowest of those became MoF5* + F*, 0.25 eV below the given state, which may be short-lived.", "In MoF6* one Mo–F bond is 2.39 Å, against another's 1.85, so that ligand has nearly left."]}, "run_times": ["a search for a fragment's layers with the learned potential PET-MAD (90 atoms): 822 s on 16 vCPUs (AMD EPYC).", "anneals by molecular dynamics, and relaxations with a learned potential, and not DFT (76 atoms): 95 s on one shared H100.", "relaxations with a learned potential, and not DFT, 2 runs (76 to 83 atoms): 1 to 2 s each on one shared H100.", "rev-vdW-DF2 relaxation of a slab in our DFT code, 9 runs (76 to 83 atoms): 32 to 270 s each on 16 vCPUs (AMD EPYC).", "rev-vdW-DF2 single point on a slab in our DFT code, with a search for lower electronic states, 8 runs (76 to 83 atoms): 19 to 363 s each on 16 vCPUs (AMD EPYC).", "a search for a fragment's poses with the learned potential PET-MAD (71 atoms): 204 s on 16 vCPUs (AMD EPYC).", "a search for a fragment's poses among spectators with the learned potential PET-MAD, 2 runs (83 atoms): 443 to 526 s each on 16 vCPUs (AMD EPYC).", "r²SCAN+rVV10 single point on a slab in our DFT code, with a search for lower electronic states, 4 runs (76 to 83 atoms): 155 to 624 s each on 16 vCPUs (AMD EPYC, Intel Xeon).", "optB88-vdW single point on a slab in our DFT code, with a search for lower electronic states, 4 runs (76 to 83 atoms): 36 to 342 s each on 16 vCPUs (AMD EPYC).", "RPBE single point on a slab in our DFT code, with a search for lower electronic states, 4 runs (76 to 83 atoms): 33 to 187 s each on 16 vCPUs (AMD EPYC, Intel Xeon).", "rev-vdW-DF2 force constants of an adsorbate by finite differences in our DFT code, 2 runs (83 atoms): 230 to 475 s each on 16 vCPUs (AMD EPYC, Intel Xeon).", "rev-vdW-DF2 relaxation with a molecule's height held in our DFT code, with the learned potential PET-MAD choosing the steps, 2 runs (83 atoms): 230 to 327 s each on 16 vCPUs (AMD EPYC)."]}